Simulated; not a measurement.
{"material": "amorphous SiO₂/largely crystalline HfO₂ with an oxide layer of 75% Dy and 25% Gd", "family": "dipole layers between amorphous silica and largely crystalline hafnia", "design": {"dopant": "Gd", "codopant": "Dy", "share": 75}, "added_cations_1e14_per_cm2": {"Dy": 5.44, "Gd": 1.81}, "method": "Learned potentials made this structure. NEP89 quenched the two films, and PET-MAD relaxed them, and then, with every mass set to 25 u, melted the middle of the stack at 5000 K, held it at 3200 K for 4.5 ps, cooled it to 1400 K in 9 ps and then to 100 K, and relaxed it. r²SCAN in VASP at 420 eV (PAW, Γ point, dipole correction) then relaxed it for up to 12 steps, towards 0.12 eV/Å. Atoms tagged 0 stayed where the potentials put them, and those tagged 2 moved as one body. A threshold shift is the vacuum step of a blank, which is the same stack with a layer of HfO₂, less this stack's. The learned potential is poor for open 4f shells, so it melted Y in place of Dy, and only the DFT relaxation tells the two apart. There Dy is trivalent, with its 4f electrons held in the core, so their levels are left out of the gap. The learned potential is poor for open 4f shells, so it melted Y in place of Gd, and only the DFT relaxation tells the two apart. There Gd is trivalent, with its 4f electrons held in the core, so their levels are left out of the gap. Our DFT code has no PAW file of Eu, Gd or Yb with 4f in the core, so VASP calculated these cells. The undoped ones are our DFT code's.", "check_against_measurements": "This method missed its check: for six elements, differences between mean shifts were 0.32 V off, where 0.25 was allowed and predicting no change gives 0.44. That supports a large change's direction, and not its size. The other quantities are unchecked. Measured with Dy alone, in other stacks: about −0.25 V from a 1 nm cap, of which an unknown share reached the interface (Van Elshocht et al., Journal of Vacuum Science and Technology B 27, 209, 2009). Measured with Gd alone, in other stacks: about −0.35 V from a cap of unknown dose, though +0.11 V without the gate's silicon overlayer (Caraveo-Frescas et al., Applied Physics Letters, 2012).", "limits": "There is no silicon channel, gate metal or fixed charge, and the layer was put at the interface by hand. The potentials have no explicit long-range electrostatics. PET-MAD's energies favour large dipoles more than r²SCAN's do, so it probably exaggerates differences between layers. The slab's free faces can set its gap. The melt's height is fixed by an assumed volume for each oxide, which the added thickness mostly repeats.", "note": "This is one small glass. Its step scatters from glass to glass by 0.6 to 1.2 V, depending on the layer, so only the mean of many is a prediction. A state's shares are of its weight inside VASP's PAW spheres, and another division would give other shares.", "caution": "Some of these results are doubtful; see the notes after them.", "zero_of_the_shifts": "The blank only adds HfO₂ to HfO₂, which should shift nothing, yet its vacuum step lies 0.26 ± 0.05 V from that of the stack with no layer, for an unknown cause. So the zero of these shifts is unsure by about that much, and those from the blank were mostly more negative than the measured ones.", "threshold_shift_of_all_cells_V": {"mean": -0.451, "standard_error": 0.075, "cells": 128, "mean_from_the_stack_with_no_layer": -0.186}, "r2SCAN": {"vacuum_step_hafnia_less_silica_eV": -0.766, "slab_gap_eV": 4.36, "highest_filled_state_shares": {"O": 0.95, "Si": 0.0, "Hf": 0.05, "Gd": 0.0, "Dy": 0.0}, "lowest_empty_state_shares": {"O": 0.31, "Si": 0.1, "Hf": 0.11, "Gd": 0.07, "Dy": 0.42}, "threshold_shift_V": -1.059, "largest_force_left_eV_per_angstrom": 0.268, "dopants": {"Dy": {"effective_coordination_number": 4.62, "oxygen_bond_angstrom": 2.238, "share_of_its_oxygens_on_Si": 0.38, "share_of_its_oxygens_on_Hf": 0.58}, "Gd": {"effective_coordination_number": 5.13, "oxygen_bond_angstrom": 2.312, "share_of_its_oxygens_on_Si": 0.45, "share_of_its_oxygens_on_Hf": 0.55}}, "Si_O_Si_bridges": 43, "oxygens_on_one_Si": 10, "O_O_bonds": 0}, "structure_from_the_learned_potentials": {"cell_angstrom": [10.5, 10.5, 29.0], "elements": "O Si O O O O O O Si Si O O O Si O O O Si O O Si O O O Si Si O Si Si Si Si O O O O O O Si Si O Si O Si O O O O O Si Si O O O Si O O O Si O O Si O Si O O Si Si O O O O O Hf O O O Hf O O O O O O O O O Hf O Hf O O O O O O O Hf O O O O O Hf O Hf O O O Hf O Hf Hf Hf O O O Hf O Hf Hf O O O Hf Hf O Hf O Hf O O Hf O O O Hf O Hf Hf Hf O Hf O O Gd O Dy O O O O Dy O O O Dy Dy O O Dy O O Gd Dy", "tags": "11000011000111110101000110110001100010001001010111000100100101010110100021211122221122221212212211122111121222221212111121122122212211111212211111111111111111111111", "positions_angstrom": [[1.456, 3.396, 12.461], [0.785, 1.204, 9.204], [7.84, 9.416, 5.56], [8.157, 5.403, 7.35], [1.144, 0.239, 5.807], [3.814, 4.537, 5.548], [6.498, 8.428, 10.097], [6.726, 0.725, 9.693], [5.002, 1.686, 6.083], [2.759, 5.348, 6.51], [5.724, 2.92, 5.337], [3.648, 1.485, 11.542], [4.374, 10.008, 9.836], [3.219, 0.04, 10.856], [9.915, 1.601, 12.437], [5.345, 7.308, 12.231], [7.448, 3.324, 8.858], [0.042, 2.895, 11.736], [1.737, 1.59, 7.929], [1.777, 0.264, 10.129], [8.158, 5.497, 5.722], [0.932, 2.723, 5.609], [3.029, 6.828, 5.929], [9.27, 5.167, 9.59], [0.232, 7.944, 11.357], [9.995, 9.21, 8.613], [9.912, 8.564, 10.072], [2.894, 4.006, 13.113], [6.322, 9.556, 6.126], [4.019, 7.942, 6.544], [8.679, 4.283, 8.4], [5.373, 5.928, 9.874], [1.77, 7.603, 11.212], [1.177, 5.092, 6.409], [6.14, 9.698, 7.744], [0.122, 8.522, 5.564], [2.968, 5.507, 13.67], [4.744, 5.787, 8.406], [5.435, 4.437, 5.791], [9.903, 0.354, 8.662], [8.988, 5.483, 11.151], [5.652, 0.36, 5.466], [0.051, 3.935, 6.187], [6.187, 2.134, 12.26], [9.838, 3.474, 7.582], [5.166, 2.88, 9.942], [8.956, 8.503, 7.6], [7.27, 9.737, 13.157], [0.13, 8.845, 14.141], [6.246, 2.218, 8.973], [4.578, 7.365, 7.981], [5.369, 8.294, 5.713], [9.338, 4.465, 5.233], [6.152, 6.97, 10.896], [8.583, 6.984, 5.322], [2.973, 9.179, 6.454], [3.235, 2.888, 14.237], [1.333, 9.26, 6.411], [5.412, 1.902, 7.628], [4.082, 3.945, 12.0], [9.041, 8.372, 5.978], [3.03, 9.757, 12.26], [1.845, 1.586, 6.309], [7.492, 6.11, 11.318], [5.596, 4.886, 7.353], [4.869, 2.626, 11.514], [5.914, 9.748, 9.34], [3.397, 1.702, 5.9], [0.346, 2.469, 10.146], [3.217, 5.222, 8.093], [0.969, 8.95, 7.968], [6.674, 5.241, 5.093], [6.411, 7.687, 23.481], [4.014, 0.413, 15.05], [10.367, 5.948, 23.854], [4.273, 5.924, 20.094], [4.486, 9.433, 16.311], [1.877, 2.182, 16.517], [2.309, 9.444, 23.902], [5.114, 9.436, 23.851], [2.627, 4.189, 22.078], [10.408, 4.2, 21.891], [3.919, 9.606, 20.253], [3.791, 2.314, 20.253], [2.31, 5.938, 23.896], [7.883, 0.69, 22.09], [6.409, 0.687, 23.478], [7.555, 9.441, 23.907], [9.852, 4.177, 19.585], [10.414, 0.691, 21.894], [6.383, 4.932, 18.798], [10.359, 2.452, 23.845], [2.633, 0.689, 22.086], [0.374, 5.232, 18.267], [5.164, 7.681, 21.893], [7.886, 7.694, 22.097], [5.027, 0.747, 19.686], [0.811, 2.732, 19.172], [3.79, 3.884, 17.922], [5.157, 4.186, 21.885], [2.303, 2.443, 23.896], [6.671, 2.522, 16.844], [7.703, 2.013, 18.438], [9.794, 8.199, 17.705], [1.819, 3.832, 17.62], [10.416, 7.705, 21.902], [8.997, 2.31, 20.225], [7.88, 4.195, 22.085], [3.748, 5.938, 22.368], [7.55, 2.44, 23.896], [8.998, 5.944, 22.381], [1.16, 4.193, 23.474], [8.003, 9.318, 17.857], [5.163, 0.683, 21.89], [9.429, 9.529, 20.188], [5.112, 5.932, 23.846], [2.698, 8.845, 18.863], [9.35, 0.637, 17.953], [10.026, 7.648, 19.681], [5.746, 6.87, 18.895], [5.108, 2.439, 23.843], [0.715, 10.31, 14.662], [1.446, 7.523, 19.477], [1.165, 7.694, 23.484], [1.16, 0.693, 23.479], [5.943, 6.44, 16.915], [3.749, 9.44, 22.373], [7.555, 5.937, 23.906], [8.993, 2.444, 22.371], [6.236, 2.461, 19.707], [10.365, 9.452, 23.865], [3.744, 2.44, 22.367], [4.459, 0.56, 17.759], [4.525, 7.951, 14.892], [2.468, 9.229, 16.857], [7.034, 4.704, 16.742], [6.903, 0.118, 18.938], [6.405, 4.188, 23.473], [10.448, 0.852, 19.829], [9.002, 9.444, 22.385], [2.634, 7.692, 22.09], [4.844, 4.01, 19.738], [1.45, 10.456, 18.963], [9.151, 5.953, 20.282], [3.993, 5.912, 15.751], [8.612, 3.787, 18.07], [4.498, 2.358, 16.129], [9.283, 8.354, 14.93], [9.956, 6.579, 11.785], [6.672, 9.26, 16.35], [10.39, 9.036, 12.536], [10.448, 6.557, 16.175], [8.522, 5.621, 15.832], [1.231, 7.689, 14.45], [5.42, 4.326, 15.515], [3.174, 7.575, 12.857], [7.05, 8.151, 14.384], [9.382, 4.058, 11.843], [4.389, 8.083, 18.014], [0.93, 0.29, 16.794], [1.928, 5.305, 16.273], [7.456, 7.862, 19.049], [2.433, 0.919, 13.659], [7.873, 0.813, 12.033]]}, "structure_after_r2SCAN": {"cell_angstrom": [10.5, 10.5, 29.0], "elements": "O Si O O O O O O Si Si O O O Si O O O Si O O Si O O O Si Si O Si Si Si Si O O O O O O Si Si O Si O Si O O O O O Si Si O O O Si O O O Si O O Si O Si O O Si Si O O O O O Hf O O O Hf O O O O O O O O O Hf O Hf O O O O O O O Hf O O O O O Hf O Hf O O O Hf O Hf Hf Hf O O O Hf O Hf Hf O O O Hf Hf O Hf O Hf O O Hf O O O Hf O Hf Hf Hf O Hf O O Gd O Dy O O O O Dy O O O Dy Dy O O Dy O O Gd Dy", "tags": "11000011000111110101000110110001100010001001010111000100100101010110100021211122221122221212212211122111121222221212111121122122212211111212211111111111111111111111", "positions_angstrom": [[1.329, 3.689, 12.14], [0.751, 1.226, 9.185], [7.84, 9.416, 5.56], [8.157, 5.403, 7.35], [1.144, 0.239, 5.807], [3.814, 4.537, 5.548], [6.451, 8.456, 10.096], [6.679, 0.75, 9.704], [5.002, 1.686, 6.083], [2.759, 5.348, 6.51], [5.724, 2.92, 5.337], [3.614, 1.512, 11.466], [4.322, 10.008, 9.827], [3.169, 0.064, 10.858], [10.071, 1.655, 12.49], [5.289, 7.372, 12.226], [7.448, 3.324, 8.858], [-0.034, 2.969, 11.64], [1.737, 1.59, 7.929], [1.718, 0.313, 10.141], [8.158, 5.497, 5.722], [0.932, 2.723, 5.609], [3.029, 6.828, 5.929], [9.246, 5.18, 9.588], [0.13, 7.894, 11.319], [9.995, 9.21, 8.613], [9.829, 8.522, 10.036], [2.718, 4.033, 12.988], [6.322, 9.556, 6.126], [4.019, 7.942, 6.544], [8.679, 4.283, 8.4], [5.325, 5.951, 9.889], [1.668, 7.614, 11.124], [1.177, 5.092, 6.409], [6.14, 9.698, 7.744], [0.122, 8.522, 5.564], [2.783, 5.52, 13.592], [4.744, 5.787, 8.406], [5.435, 4.437, 5.791], [9.903, 0.354, 8.662], [8.894, 5.461, 11.14], [5.652, 0.36, 5.466], [0.051, 3.935, 6.187], [6.14, 2.186, 12.22], [9.838, 3.474, 7.582], [5.146, 2.944, 9.921], [8.956, 8.503, 7.6], [7.068, 9.866, 13.149], [-0.261, 8.666, 14.105], [6.225, 2.245, 8.978], [4.578, 7.365, 7.981], [5.369, 8.294, 5.713], [9.338, 4.465, 5.233], [6.102, 7.011, 10.887], [8.583, 6.984, 5.322], [2.973, 9.179, 6.454], [2.805, 2.802, 14.042], [1.333, 9.26, 6.411], [5.412, 1.902, 7.628], [4.029, 3.967, 12.012], [9.041, 8.372, 5.978], [2.892, 9.774, 12.238], [1.845, 1.586, 6.309], [7.434, 6.153, 11.3], [5.596, 4.886, 7.353], [4.802, 2.657, 11.488], [5.871, 9.777, 9.338], [3.397, 1.702, 5.9], [0.198, 2.48, 10.066], [3.217, 5.222, 8.093], [0.969, 8.95, 7.968], [6.674, 5.241, 5.093], [5.734, 7.387, 23.302], [3.458, 0.308, 14.944], [9.691, 5.649, 23.676], [3.559, 5.646, 19.956], [3.91, 9.369, 16.199], [1.331, 2.067, 16.193], [1.632, 9.145, 23.723], [4.437, 9.136, 23.672], [1.951, 3.89, 21.899], [9.732, 3.9, 21.713], [3.325, 9.297, 20.047], [3.15, 2.047, 20.099], [1.633, 5.639, 23.717], [7.207, 0.39, 21.912], [5.733, 0.388, 23.299], [6.879, 9.141, 23.729], [9.248, 3.886, 19.428], [9.738, 0.392, 21.716], [5.671, 4.727, 18.654], [9.683, 2.152, 23.667], [1.957, 0.39, 21.908], [-0.241, 4.968, 18.129], [4.488, 7.382, 21.714], [7.21, 7.395, 21.918], [4.415, 0.508, 19.57], [0.113, 2.384, 18.812], [3.118, 3.65, 17.796], [4.48, 3.886, 21.706], [1.627, 2.144, 23.718], [6.07, 2.334, 16.689], [7.053, 1.777, 18.277], [9.019, 7.82, 17.606], [1.187, 3.646, 17.393], [9.74, 7.406, 21.723], [8.372, 2.04, 20.069], [7.204, 3.896, 21.906], [3.071, 5.639, 22.189], [6.874, 2.141, 23.718], [8.322, 5.645, 22.202], [0.483, 3.893, 23.296], [7.354, 9.063, 17.86], [4.486, 0.383, 21.711], [8.757, 9.217, 19.993], [4.436, 5.632, 23.668], [2.068, 8.604, 18.68], [8.687, 0.362, 17.815], [9.434, 7.331, 19.541], [5.046, 6.635, 18.769], [4.432, 2.14, 23.665], [0.125, 10.176, 14.668], [0.828, 7.25, 19.235], [0.489, 7.395, 23.306], [0.484, 0.394, 23.301], [5.573, 6.339, 16.815], [3.073, 9.14, 22.195], [6.879, 5.638, 23.727], [8.317, 2.145, 22.193], [5.59, 2.241, 19.53], [9.689, 9.153, 23.687], [3.068, 2.14, 22.188], [3.879, 0.395, 17.641], [4.118, 7.92, 14.77], [1.899, 9.175, 16.733], [6.49, 4.539, 16.632], [6.276, -0.078, 18.872], [5.729, 3.889, 23.294], [9.749, 0.539, 19.658], [8.326, 9.145, 22.207], [1.958, 7.392, 21.911], [4.188, 3.759, 19.591], [0.8, 10.165, 18.879], [8.52, 5.653, 20.106], [3.457, 5.923, 15.752], [7.928, 3.585, 17.999], [3.92, 2.271, 15.998], [8.834, 8.093, 14.723], [9.916, 6.502, 11.77], [6.117, 9.189, 16.278], [10.227, 8.975, 12.485], [9.851, 6.336, 16.048], [8.04, 5.27, 15.665], [0.865, 7.564, 14.451], [4.821, 4.237, 15.481], [3.06, 7.554, 12.762], [6.594, 8.22, 14.264], [9.168, 3.982, 11.788], [3.647, 7.688, 17.717], [0.379, 0.26, 16.742], [1.343, 5.136, 16.106], [6.632, 7.717, 19.071], [1.804, 0.853, 13.561], [7.831, 0.919, 12.139]]}, "notes_on_the_results": {"known_limit": "Where our DFT code holds a lanthanide's 4f shell in the core, it uses pslibrary's PAW files with an added f projector. That projector was set by agreement with VASP, so a repeat in VASP isn't wholly independent. "}, "run_times": ["melt and quench of 2 cells with the learned potential PET-MAD, 64 runs (164 atoms): 3,601 to 6,739 s each on 4 vCPUs (AMD EPYC).", "r²SCAN relaxation in VASP, 128 runs (164 atoms): 1,107 to 6,938 s each on 16 vCPUs (AMD EPYC, Intel Xeon).", "HSE06 single point in VASP, 4 runs (164 atoms): 1,391 to 2,169 s each on 16 vCPUs (AMD EPYC, Intel Xeon)."]}